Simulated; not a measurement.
{"molecule": "Ni(CO)3(NH3)", "what": "How amminetricarbonylnickel ionises, takes up an electron and breaks into ions, in the gas", "formula": "C3H3NNiO3", "ligands": {"CO": "carbonyl", "NH3": "ammine"}, "about": "Each species is calculated as one molecule in vacuum, in its lowest form found. Molecules are chosen to fill series, and some have never been made.", "series": ["The ions of M(CO)3(NH3), in the gas", "The ions of Ni(CO)3L (L neutral), in the gas", "The ions of Ni(CO)ₙ(NH3), in the gas", "Ions by the loss of CO from M(CO)3(NH3), in the gas", "Ions by the loss of CO from Ni(CO)3L (L neutral), in the gas", "Ions by the loss of CO from Ni(CO)ₙ(NH3), in the gas", "Ions by the loss of NH3 from M(CO)3(NH3), in the gas", "Ions by the loss of L from Ni(CO)3L (L neutral), in the gas", "Ions by the loss of NH3 from Ni(CO)ₙ(NH3), in the gas"], "method": {"program": "PySCF 2.15.1, with density fitting. Our own code converges most of its orbitals, by direct minimisation, moves the atoms, and does some of its sums in a faster order.", "structures": "Relaxed in ωB97X-D3(BJ) and def2-TZVP (def2-SVP on C and H past 12 atoms), with core potentials beyond Kr, and with diffuse s and p functions for an anion. Differences of its forces gave the harmonic vibrations. Hirshfeld's charges and spins rest on spherical, spin-restricted Hartree–Fock atoms in their ground configurations, with fractional fillings.", "search": "A neutral's shapes, conformers and spins were searched with the learned potential OrbMol-v2, and then with DFT. Each ion was relaxed in its likely spins, first in def2-SVP, from the neutral's structure, from forms that the potential proposed and, with up to 8 atoms, from stretched and bent ones. It's the lowest form that any start reached, even if its bonds changed. Other isomers weren't searched for, and may lie lower.", "energies": "Differences of single points on those structures, with all electrons and scalar relativity (X2C), in x2c-TZVPPall with diffuse s, p and d functions (on H, x2c-TZVPall with a diffuse s). Each electronic state is the lowest found in ωB97X-D3(BJ), and the other methods start from it. Open shells are unrestricted, and so is a singlet where that was found to lower it. The main method is ωB97M-V, whose VV10 term is added after convergence, and B2GP-PLYP is a double hybrid. Each species has the spin that is lowest in ωB97M-V, unless all three other functionals put another lower. PBE0, and r²SCAN more so, tend to spread a hole or an extra electron too widely, which makes such ions too stable. An anion counts only if it holds its electron, in ωB97M-V and at its own structure, since the energy of one that doesn't depends on the basis.", "CCSD(T)": "On BHandHLYP's determinant of the same state, in x2c-QZVPPall with diffuse s to f functions (on H, x2c-TZVPPall with diffuse s and p). The empty orbitals are cut to the natural ones with fillings over about 10⁻⁴, and MP2 adds the rest. The valence is correlated, with the outer core of groups 1 to 12 and the filled d shell of groups 13 and 14. It isn't extrapolated to a complete basis.", "shared_terms": "Every method's value includes the same spin–orbit shift, from two-component X2C with Boettger's screening, in a split-valence basis, with 30% exact and 70% non-collinear Slater exchange, whose spin part is scaled where a transition metal's spin would otherwise change. In tests that scaling itself lowered a state by up to 0.14 eV (2% of an ionisation energy), and which states had it isn't recorded. The shift can also miss much of a degenerate level's lowering, which matters most in small radicals of heavy metals. Adiabatic values and thresholds are for 0 K, with the same unscaled zero-point energies. Vertical ones have none. An affinity is positive where the anion lies below the neutral.", "neutrals_whose_search_was_refined_in_PBE0-D3(BJ)_in_dft": ["Ni(CO)3(NH3)", "Ni(CO)2(NH3)", "CO", "Ni(CO)3", "NH3"]}, "checks_against_measurements": ["On 24 measured vertical ionisation energies of transition metals' compounds (d⁰ and d¹⁰ halides and oxides, metallocenes and two carbonyls), ωB97M-V is off by a mean of 0.22 eV (2.3%), which passes the limit of 5% that was set beforehand, as do its trends. It had no case like this one, so this counts as unchecked.", "On 23 measured adiabatic ionisation energies of transition metals' compounds (small oxides, carbonyls, Cp compounds and three monofluorides), ωB97M-V is off by a mean of 0.22 eV (2.9%), which passes the limit of 5% that was set beforehand, as do its trends. It had no case like this one, so this counts as unchecked.", "On 36 measured adiabatic electron affinities of transition metals' compounds (mostly oxides and carbonyls, with only two halides), ωB97M-V is off by a mean of 0.20 eV (9.8%), which passes the limit of 12% that was set beforehand, as do its trends. It had no case like this one, so this counts as unchecked.", "On 14 measured vertical detachment energies (two thirds of them of metal halides' closed-shell anions), ωB97M-V is off by a mean of 0.13 eV (2.7%), but that is too few to judge. It gave no value for 1 more. Its mean signed error is -2.0%, and its largest is 0.22 eV. Its differences between related molecules are 17% off, and 5 of the 5 that are clearly not zero have the right sign. The other methods' mean errors are PBE0-D3(BJ) 11.1% on 14, r²SCAN-D4 15.0% on 14, B2GP-PLYP-D3(BJ) 5.4% on 14, CCSD(T) 1.2% on 14.", "On 16 measured thresholds of dissociative ionisation (of halomethanes, three hydrides and three carbonyls), ωB97M-V is off by a mean of 0.25 eV (2.1%), which passes the limit of 3% that was set beforehand, as do its trends. It had no case like this one, so this counts as unchecked.", "Vertical affinities and the other thresholds have no check of their own."], "check_of_the_search": "120 of these molecules, of up to 25 atoms, were drawn at random and calculated again from other starts, with twice the search. Of 63 main-group ones, 59 kept their ionisation energies and adiabatic affinity within 0.05 eV (about 0.5% of an ionisation energy), and in 1 a value changed by over 0.2 eV or only one search found the ion. Of 57 with a transition metal, 54 kept their ionisation energies and adiabatic affinity within 0.05 eV (about 0.5% of an ionisation energy), and in none a value changed by over 0.2 eV or only one search found the ion.", "check_in_a_second_code": "Psi4 1.11 repeated ωB97M-V's single points for 56 small molecules drawn at random, from its own first guess and with no search for the electronic state. Of 99 adiabatic ionisation energies and affinities, 88 agree within 0.02 eV (about 0.2% of an ionisation energy, or 1% of an affinity), and 9 differ by over 0.1 eV. In 8 of those Psi4's total energies are the higher, as they would be if it stopped in a higher state. The median difference is 0.3 meV. ", "doubts": ["Some of these results are doubtful; see the notes after them."], "ionisation": {"vertical_ionisation_energy": {"eV": {"ωB97M-V": 7.33, "PBE0-D3(BJ)": 7.47, "r²SCAN-D4": 8.0, "B2GP-PLYP-D3(BJ)": 9.52, "CCSD(T)": 7.9}, "agreement": "They agree on its sign, and span 2.19 eV (30% of ωB97M-V's).", "of_which_eV": {"spin–orbit": -0.02}}, "adiabatic_ionisation_energy": {"eV": {"ωB97M-V": 6.67, "PBE0-D3(BJ)": 6.95, "r²SCAN-D4": 7.72, "B2GP-PLYP-D3(BJ)": 9.06, "CCSD(T)": 7.49}, "agreement": "They agree on its sign, and span 2.39 eV (36% of ωB97M-V's).", "of_which_eV": {"zero-point": -0.02, "spin–orbit": 0.0}}, "the_ion's_relaxation_from_the_neutral's_structure_in_ωB97M-V_eV": -0.66, "the_orbital_that_is_emptied_in_ωB97M-V": {"percent_on": {"Ni 3d": 75, "C 2p": 10, "O 2p": 6, "C 2s": 5}, "rms_radius_Å": 1.2, "without_that_electron_it_is_a": "doublet"}}, "attachment": {"adiabatic_electron_affinity": {"the_ion_is": "loosely held pieces", "eV": {"ωB97M-V": 0.56, "PBE0-D3(BJ)": 0.82, "r²SCAN-D4": 0.91, "B2GP-PLYP-D3(BJ)": 0.08, "CCSD(T)": 0.48}, "agreement": "They agree on its sign, and span 0.83 eV (148% of ωB97M-V's).", "of_which_eV": {"zero-point": 0.09, "spin–orbit": 0.0}}, "anion's_vertical_detachment_energy": {"the_ion_is": "loosely held pieces", "eV": {"ωB97M-V": 1.22, "PBE0-D3(BJ)": 1.48, "r²SCAN-D4": 1.65, "B2GP-PLYP-D3(BJ)": 1.16, "CCSD(T)": 1.27}, "agreement": "They agree on its sign, and span 0.49 eV (40% of ωB97M-V's).", "of_which_eV": {"spin–orbit": 0.0}}, "the_extra_electron's_orbital_in_the_relaxed_anion_in_ωB97M-V": {"percent_on": {"C 2p": 63, "O 2p": 23, "beyond the free atoms' filled and partly filled shells": 11}, "rms_radius_Å": 2.3, "without_that_electron_it_is_a": "singlet"}, "notes": ["At the neutral's structure, Ni(CO)3(NH3)⁻ isn't bound in these calculations, so no vertical affinity is given.", "Ni(CO)3(NH3)⁻ has 1 stretched or broken Ni–N bond (3.63 Å). Without the long bond, its pieces are C3NiO3 (Hirshfeld charge -0.94) and NH3 (Hirshfeld charge -0.06).", "A spectrum is unlikely to show the adiabatic value, since that form is so unlike the neutral, and a barrier may lie between them.", "With its dipole of 4.7 D in ωB97M-V, the neutral may hold an electron very weakly at its own structure, farther out than these bases reach."]}, "breaking": {"a_threshold_is": "The least energy that an electron has to bring, for two parts at rest in their lowest forms. An ion can appear later than that, since no barrier or rate of breaking is calculated, and attachment happens only at the molecule's resonances, which aren't calculated either. A negative threshold means that the step gives out energy. To break a bond into neutrals or an ion pair, an electron usually has to excite the molecule first, which can take several eV more than the energy given. Only the breaks that are listed were calculated, and another, such as one within a ligand or the loss of H2 or HX, may need less.", "breaks": [{"parts": [{"species": "Ni(CO)2(NH3)", "name": "amminedicarbonylnickel", "spins": {"Ni(CO)2(NH3)": "singlet", "Ni(CO)2(NH3)⁺": "doublet"}, "in_ωB97M-V_eV": {"adiabatic ionisation energy": 6.33}, "notes": ["The lowest form found of Ni(CO)2(NH3)⁻ doesn't hold its electron in ωB97M-V."]}, {"species": "CO", "name": "carbon monoxide", "spins": {"CO": "singlet", "CO⁺": "doublet"}, "in_ωB97M-V_eV": {"adiabatic ionisation energy": 14.21}, "notes": ["No form of CO⁻ was found that holds its electron and lies less than 1 eV above CO, in ωB97X-D3(BJ) and without zero-point energy."]}], "thresholds": [{"bond dissociation energy at 0 K": "Ni(CO)3(NH3) → Ni(CO)2(NH3) + CO", "eV": {"ωB97M-V": 0.94, "PBE0-D3(BJ)": 1.13, "r²SCAN-D4": 1.39, "B2GP-PLYP-D3(BJ)": 1.54, "CCSD(T)": 1.18}, "agreement": "They agree on its sign, and span 0.60 eV (64% of ωB97M-V's).", "of_which_eV": {"zero-point": -0.08, "spin–orbit": 0.0}}, {"dissociative ionisation": "e⁻ + Ni(CO)3(NH3) → Ni(CO)2(NH3)⁺ + CO + 2 e⁻", "eV": {"ωB97M-V": 7.26, "PBE0-D3(BJ)": 7.66, "r²SCAN-D4": 8.65, "B2GP-PLYP-D3(BJ)": 9.8, "CCSD(T)": 8.18}, "agreement": "They agree on its sign, and span 2.54 eV (35% of ωB97M-V's).", "of_which_eV": {"zero-point": -0.08, "spin–orbit": 0.0}, "dissociation_energy_of_Ni(CO)3(NH3)⁺_into_these_in_ωB97M-V_eV": 0.6}, {"dissociative ionisation": "e⁻ + Ni(CO)3(NH3) → Ni(CO)2(NH3) + CO⁺ + 2 e⁻", "eV": {"ωB97M-V": 15.15, "PBE0-D3(BJ)": 15.11, "r²SCAN-D4": 15.23, "B2GP-PLYP-D3(BJ)": 15.57, "CCSD(T)": 15.18}, "agreement": "They agree on its sign, and span 0.46 eV (3% of ωB97M-V's).", "of_which_eV": {"zero-point": -0.08, "spin–orbit": 0.0}, "dissociation_energy_of_Ni(CO)3(NH3)⁺_into_these_in_ωB97M-V_eV": 8.48}]}, {"parts": [{"species": "Ni(CO)3", "name": "tricarbonylnickel", "spins": {"Ni(CO)3": "singlet", "Ni(CO)3⁺": "doublet", "Ni(CO)3⁻": "doublet"}, "in_ωB97M-V_eV": {"adiabatic ionisation energy": 7.57, "adiabatic electron affinity": 0.89}}, {"species": "NH3", "name": "ammonia", "spins": {"NH3": "singlet", "NH3⁺": "doublet"}, "in_ωB97M-V_eV": {"adiabatic ionisation energy": 10.12}, "notes": ["No form of NH3⁻ was found that holds its electron and lies less than 1 eV above NH3, in ωB97X-D3(BJ) and without zero-point energy."]}], "thresholds": [{"bond dissociation energy at 0 K": "Ni(CO)3(NH3) → Ni(CO)3 + NH3", "eV": {"ωB97M-V": 0.54, "PBE0-D3(BJ)": 0.61, "r²SCAN-D4": 0.79, "B2GP-PLYP-D3(BJ)": 1.04, "CCSD(T)": 0.81}, "agreement": "They agree on its sign, and span 0.50 eV (93% of ωB97M-V's).", "of_which_eV": {"zero-point": -0.12, "spin–orbit": 0.0}}, {"dissociative ionisation": "e⁻ + Ni(CO)3(NH3) → Ni(CO)3⁺ + NH3 + 2 e⁻", "eV": {"ωB97M-V": 8.11, "PBE0-D3(BJ)": 8.46, "r²SCAN-D4": 9.44, "B2GP-PLYP-D3(BJ)": 10.6, "CCSD(T)": 9.0}, "agreement": "They agree on its sign, and span 2.49 eV (31% of ωB97M-V's).", "of_which_eV": {"zero-point": -0.14, "spin–orbit": 0.0}, "dissociation_energy_of_Ni(CO)3(NH3)⁺_into_these_in_ωB97M-V_eV": 1.44}, {"dissociative ionisation": "e⁻ + Ni(CO)3(NH3) → Ni(CO)3 + NH3⁺ + 2 e⁻", "eV": {"ωB97M-V": 10.66, "PBE0-D3(BJ)": 10.62, "r²SCAN-D4": 10.73, "B2GP-PLYP-D3(BJ)": 11.09, "CCSD(T)": 10.95}, "agreement": "They agree on its sign, and span 0.47 eV (4% of ωB97M-V's).", "of_which_eV": {"zero-point": -0.16, "spin–orbit": 0.0}, "dissociation_energy_of_Ni(CO)3(NH3)⁺_into_these_in_ωB97M-V_eV": 3.99}, {"dissociative attachment": "e⁻ + Ni(CO)3(NH3) → Ni(CO)3⁻ + NH3", "eV": {"ωB97M-V": -0.35, "PBE0-D3(BJ)": -0.6, "r²SCAN-D4": -0.68, "B2GP-PLYP-D3(BJ)": 0.16, "CCSD(T)": -0.26}, "agreement": "They disagree on its sign, and span 0.84 eV (240% of ωB97M-V's).", "of_which_eV": {"zero-point": -0.12, "spin–orbit": 0.0}, "dissociation_energy_of_Ni(CO)3(NH3)⁻_into_these_in_ωB97M-V_eV": 0.21}, {"ion pair": "e⁻ + Ni(CO)3(NH3) → Ni(CO)3⁻ + NH3⁺ + e⁻", "eV": {"ωB97M-V": 9.77, "PBE0-D3(BJ)": 9.42, "r²SCAN-D4": 9.25, "B2GP-PLYP-D3(BJ)": 10.21, "CCSD(T)": 9.88}, "agreement": "They agree on its sign, and span 0.96 eV (10% of ωB97M-V's).", "of_which_eV": {"zero-point": -0.17, "spin–orbit": 0.0}}]}], "notes": ["In ωB97M-V the lowest dissociative ionisation here is e⁻ + Ni(CO)3(NH3) → Ni(CO)2(NH3)⁺ + CO + 2 e⁻, at 7.26 eV. It's the lowest in the other methods too."]}, "structures": [{"species": "Ni(CO)3(NH3)", "spin": "singlet", "in_ωB97X-D3(BJ)": {"parts": [{"part": "Ni", "count": 1, "Hirshfeld_charge_e": -0.07}, {"part": "CO", "count": 3, "distances_Å": {"Ni–C": 1.805}, "Hirshfeld_charge_e": -0.06}, {"part": "NH3", "count": 1, "distances_Å": {"Ni–N": 2.136}, "Hirshfeld_charge_e": 0.24}], "angles_degrees": {"C–Ni–C": [112], "C–Ni–N": [107]}, "zero_point_energy_eV": 1.696, "atoms_Å": "Ni 0.000 0.000 0.000; C -0.131 -0.204 -1.789; O -0.182 -0.267 -2.925; C -0.960 1.411 0.588; O -1.525 2.344 0.917; C 1.718 0.066 0.551; O 2.810 0.167 0.860; N -0.863 -1.741 0.886; H -0.379 -2.580 0.589; H -1.837 -1.838 0.627; H -0.815 -1.698 1.897"}}, {"species": "Ni(CO)3(NH3)⁺", "spin": "doublet", "⟨S²⟩_in_ωB97M-V": 0.76, "starts_relaxed": {"by the learned potential": 20, "by DFT": 3}, "in_ωB97X-D3(BJ)": {"parts": [{"part": "Ni", "count": 1, "Hirshfeld_charge_e": 0.16, "Hirshfeld_spin": 0.91}, {"part": "CO", "count": 2, "distances_Å": {"Ni–C": 1.965}, "Hirshfeld_charge_e": 0.16, "Hirshfeld_spin": 0.01}, {"part": "CO", "count": 1, "distances_Å": {"Ni–C": 1.963}, "Hirshfeld_charge_e": 0.18, "Hirshfeld_spin": 0.03}, {"part": "NH3", "count": 1, "distances_Å": {"Ni–N": 2.078}, "Hirshfeld_charge_e": 0.33, "Hirshfeld_spin": 0.03}], "angles_degrees": {"C–Ni–C": [100, 123], "C–Ni–N": [100, 138]}, "zero_point_energy_eV": 1.677, "atoms_Å": "Ni 0.000 0.000 0.000; C -0.814 -1.519 0.945; O -1.287 -2.339 1.544; C 0.131 1.795 0.788; O 0.182 2.789 1.303; C 1.888 -0.532 0.070; O 2.965 -0.836 0.067; N -1.452 0.341 -1.447; H -1.187 1.084 -2.089; H -2.352 0.610 -1.056; H -1.625 -0.483 -2.017"}}, {"species": "Ni(CO)3(NH3)⁻", "spin": "doublet", "⟨S²⟩_in_ωB97M-V": 0.78, "starts_relaxed": {"by the learned potential": 20, "by DFT": 4}, "in_ωB97X-D3(BJ)": {"parts": [{"part": "Ni", "count": 1, "Hirshfeld_charge_e": -0.2, "Hirshfeld_spin": 0.1}, {"part": "CO", "count": 3, "distances_Å": {"Ni–C": 1.768}, "Hirshfeld_charge_e": -0.24, "Hirshfeld_spin": 0.28}, {"part": "NH3", "count": 1, "distances_Å": {"Ni–N": 3.631}, "Hirshfeld_charge_e": -0.06, "Hirshfeld_spin": 0.06}], "angles_degrees": {"C–Ni–C": [120], "C–Ni–N": [84, 86, 98]}, "zero_point_energy_eV": 1.601, "atoms_Å": "Ni 0.000 0.000 0.000; C -1.513 0.364 -0.840; O -2.505 0.596 -1.393; C 1.546 0.187 -0.835; O 2.562 0.292 -1.384; C -0.031 -0.592 1.665; O -0.047 -0.999 2.751; N 0.208 -3.519 -0.871; H -0.187 -2.577 -0.847; H 1.147 -3.388 -1.238; H 0.330 -3.765 0.107"}}], "notes_on_the_results": {"doubts": ["ωB97M-V is 0.91 eV from CCSD(T) for e⁻ + Ni(CO)3(NH3) → Ni(CO)2(NH3)⁺ + CO + 2 e⁻ (and over 0.35 eV for the vertical ionisation energy, the adiabatic ionisation energy and 1 more threshold), so the main value is unsure.", "CCSD(T) is unsure, since its triples move it by 1.47 eV for e⁻ + Ni(CO)3(NH3) → Ni(CO)3⁺ + NH3 + 2 e⁻ (and over 0.6 eV for the vertical ionisation energy, the adiabatic ionisation energy and 1 more threshold).", "The double hybrid lies 1.52 eV outside the other functionals' range for the vertical ionisation energy (and over 0.6 eV for the adiabatic ionisation energy and 2 thresholds). Either side may be wrong, as where one determinant describes a species badly.", "In the reference determinant of B2GP-PLYP-D3(BJ), Ni(CO)3(NH3)⁻ is a mixture of spins (⟨S²⟩ is 0.98, against 0.75 for a pure doublet), which makes B2GP-PLYP-D3(BJ) less sure.", "In the reference determinant of B2GP-PLYP-D3(BJ), Ni(CO)3⁻ is a mixture of spins (⟨S²⟩ is 0.99, against 0.75 for a pure doublet), which makes B2GP-PLYP-D3(BJ) less sure.", "In B2GP-PLYP-D3(BJ), Ni(CO)3(NH3)⁺ at the neutral's structure slid away from the electronic state that it started in."]}, "run_times": ["ωB97X-D3(BJ) relaxations of a neutral species, with its vibrations, and its single points in four functionals and with spin–orbit coupling, and its ions at that structure, its Hartree–Fock orbitals and its dipole in small fields, in PySCF, 2 runs (7 to 11 atoms): 522 to 1,076 s each on 8 vCPUs (AMD EPYC, Intel Xeon).", "CCSD(T) in a quadruple-zeta basis, in PySCF, 11 runs (7 to 11 atoms): 307 to 10,317 s each on 32 vCPUs (AMD EPYC, Intel Xeon).", "search over the ions' shapes, conformers and spins, with the learned potential OrbMol-v2, 4 runs (4 to 11 atoms): 15 to 44 s each on 4 vCPUs (AMD EPYC, Intel Xeon).", "ωB97X-D3(BJ) relaxations of a cation, with its vibrations, and its single points in four functionals and with spin–orbit coupling, in PySCF, 2 runs (7 to 11 atoms): 1,022 to 1,332 s each on 8 vCPUs (AMD EPYC).", "ωB97X-D3(BJ) relaxations of an anion, with its vibrations, and its single points in four functionals and with spin–orbit coupling, in PySCF, 2 runs (7 to 11 atoms): 696 to 2,110 s each on 8 vCPUs (Intel Xeon).", "ωB97X-D3(BJ) relaxations of a neutral species, with its vibrations, and its single points in four functionals and with spin–orbit coupling, and its ions at that structure, its Hartree–Fock orbitals and its dipole in small fields, in PySCF, 3 runs (2 to 9 atoms): 21 to 794 s each on 4 vCPUs (AMD EPYC).", "CCSD(T) in a quadruple-zeta basis, in PySCF, 3 runs (9 atoms): 474 to 3,008 s each on 16 vCPUs (AMD EPYC, Intel Xeon).", "ωB97X-D3(BJ) relaxations of a cation, with its vibrations, and its single points in four functionals and with spin–orbit coupling, in PySCF, 3 runs (2 to 9 atoms): 26 to 891 s each on 4 vCPUs (AMD EPYC).", "ωB97X-D3(BJ) relaxations of an anion, in PySCF, 3 runs (2 to 9 atoms): 14 to 1,224 s each on 4 vCPUs (AMD EPYC).", "CCSD(T) in a quadruple-zeta basis, in PySCF, 4 runs (2 to 4 atoms): 7 to 11 s each on 4 vCPUs (AMD EPYC)."]}